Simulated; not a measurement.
{"step": "Ta(CH3)2(NH)Cl2* → Ta(CH3)2Cl2* + NH*", "face": "ε-TaN(10-11)", "about": "Part of a network of reactions for the thermal atomic layer deposition of TaN on itself. The slab was cut from the crystal at rev-vdW-DF2's lattice (a = 5.210, c = 2.913 Å), and is 9.2 Å thick, with its lowest 58% of atoms held and N outermost. In rev-vdW-DF2 it had the lowest surface energy of 12 endings with the film's own formula, of 4 low-index faces that aren't polar, each in its smallest cell. In rev-vdW-DF2's tests of this slab with Cl, CO and an adatom, a finer k-mesh than the energies' moved an energy of adsorption by up to 0.02 eV (0.7%), a wider cell (where the site was the same) by 0.006 eV (0.3%), and more held layers by 0.03 eV (1.1%), where the percentages are of those energies' mean size. Vibrations are taken on a rigid slab, so by the reduced mass the stretch of a bond to one of its N, other than H's, can be a quarter or more too low. The film is taken to be this form of the crystal, though it may grow in another, or be amorphous.", "method": "Plane-wave PAW DFT in our DFT code. rev-vdW-DF2 made the structures and vibrations, from starts that learned potentials proposed, and r²SCAN+rVV10, optB88-vdW and RPBE are single points on those structures. optB88-vdW is close kin to rev-vdW-DF2, so their agreement shows little, and RPBE has no dispersion, so it binds large fragments too weakly. A star marks what is adsorbed. Each fragment is alone in its cell on a clean face, where a film that grows is crowded and rough. Energies are electronic, with no zero-point energy unless they say so. The slab is Ta48N48, with its lowest 56 atoms held, in a cell of 1.12 nm² by 27.5 Å, with a dipole correction. Its k-mesh is 2×2 shifted for structures and 3×3 shifted for energies, which are extrapolated from a Gaussian smearing of 0.2 eV. Each energy had a search for lower electronic states. rev-vdW-DF2's also tested for a magnet, and the other methods have spin only where it found one. Wavenumbers are with the slab held still, so by the reduced mass the stretch of a bond to one of its atoms is too low, by up to about half where that atom is much the lighter. Reactants and products are each at their lowest found, and apart, from runs that aren't among those timed here. Atoms count as bonded within 1.22 times the sum of their covalent radii plus 0.1 Å, and hollows of different stacking aren't told apart.", "search": "The learned potential PET-MAD began 18 scans and 40 guesses with the bonds half made, and refined the lowest, which it also tried at 24 other places. Another learned potential climbed from 32 copies of the lowest tops. A second search began from a low pose of Ta(CH3)2(NH)Cl2* that DFT had relaxed. DFT tried 2 of the lowest paths, and a lower one may exist. Moves between sites and conformers are taken to be faster than the step. One calculator jumped between all these structures, which is the likely cause of any warning on its trajectory's energy.", "known_errors": ["Against 15 barriers of small molecules on Ru, Rh, Ir and NiAl, derived from measurements (three are those of functionals that match molecular beams, one of them RPBE), the mean absolute error was 0.41 eV (46% of the mean size) in rev-vdW-DF2, 0.50 (55%) in r²SCAN+rVV10, 0.35 (39%) in optB88-vdW and 0.16 (18%) in RPBE. On average rev-vdW-DF2 put the 7 from the gas 0.56 eV (77%) too low, the 5 splittings on the surface 0.29 eV (31%) too low and the 3 recombinations 0.28 eV (22%) too high. In rev-vdW-DF2, 29 differences between them of over 0.2 eV (0.87 on average) were 58% off, and 86% had the right sign. So rev-vdW-DF2 missed our pass mark (0.2 eV and 25%, with differences under 50% off and 85% right in sign). RPBE met it. Trends between faces are barely tested. No measured case had a halogen, a precursor or a large ligand, or was on Mo or a silicide.", "In all 26 whole reactions that were checked against tabulated enthalpies (of metal halides, carbonyls and RuO₄), all four methods put the way from the gaseous precursor to the film too far uphill, by a mean 1.6 to 1.9 eV a molecule (47% to 57% of the mean size). Their spread doesn't show this error, and how it's shared among the steps is unknown.", "A random 162 steps were searched again on PET-MAD alone, about three times as hard and from another seed. In rev-vdW-DF2 its top was over 0.1 eV lower (about 14% of a typical barrier) in 24, and that much higher in 11. Only 10 of the lower ones were converged saddles that lead to the products, and those were at most 0.5 eV lower.", "As a test of the program alone, VASP made r²SCAN+rVV10 single points on the same structures for 1099 steps of smaller fragments without spin. Its barriers differed from our DFT code's by a mean 0.004 eV (0.6% of their mean size), and by at most 0.03."], "outcome": "On the lowest proposed path DFT couldn't converge this step's saddle, so the barrier is only an estimate, which may be too high or too low. The top is no stationary point: DFT relaxed it with its reacting coordinates held where PET-MAD's path was highest, and with springs on any other bond within the adsorbate that was about to part. ", "reaction_energy_eV": {"rev-vdW-DF2": -0.5, "r²SCAN+rVV10": -0.47, "optB88-vdW": -0.46, "RPBE": -0.38, "range": "0.12 eV, 27% of their mean size (0.04 eV without RPBE)", "signs": "agree"}, "in_rev-vdW-DF2": {"apart": {"Ta(CH3)2(NH)Cl2*": "Ta to 1 N and 2 Ta; Cl to 1 Ta (×2); N to 2 Ta", "Ta(CH3)2Cl2*": "Ta to 2 N and 3 Ta; C to 1 Ta; H to 1 Ta; Cl to 1 Ta; Cl to 2 Ta", "NH*": "N to 3 Ta"}, "at_the_top": {"bonds_to_the_slab_Å": {"Ta1–N(s)": [1.96], "Ta1–Ta(s)": [3.22, 3.46, 3.52], "Cl10–Ta(s)": [2.57], "Cl11–Ta(s)": [2.58], "N12–Ta(s)": [2.05, 2.12]}, "own_bonds_Å": {"Ta1–C2": 2.14, "Ta1–C6": 2.17, "Ta1–Cl10": 2.6, "Ta1–Cl11": 2.42}, "bader_charge_e": -1.02, "bader_charges_e": {"Ta1": 2.18, "C2": -0.48, "C6": -0.47, "Cl10": -0.66, "Cl11": -0.62, "N12": -1.41}, "work_function_eV": {"clean": 4.28, "with_it": 4.03}, "d_band_centre_of_the_bonded_atoms_when_clean_eV": 0.88, "largest_move_of_a_slab_atom_Å": 0.12, "wavenumbers_cm-1": "32i 45 56 76 84 110 132 159 169 170 191 198 208 225 232 296 441 454 509 517 548 568 583 602 682 817 1157 1165 1358 1363 1367 1388 2869 2904 2956 2973 2989 2989 3340", "structure_Å": "Ta1 0.00 0.00 1.91; C2 0.72 -1.68 3.03; H3 1.60 -1.42 3.64; H4 1.00 -2.51 2.36; H5 -0.07 -2.05 3.70; C6 -0.12 1.65 3.31; H7 -1.15 1.99 3.52; H8 0.51 2.54 3.15; H9 0.27 1.16 4.23; Cl10 2.51 0.64 1.70; Cl11 -2.28 -0.81 1.96; N12 -1.08 2.29 0.55; H13 -0.46 2.59 1.31; Ta(s) -0.42 1.36 -1.24; Ta(s) 1.55 -1.35 -0.94; Ta(s) -1.70 -1.29 -0.50; N(s) 0.09 -0.29 -0.02; Ta(s) 3.68 1.37 -0.48; Ta(s) -1.69 3.95 -0.50"}}, "run_times": ["a search for a fragment's poses with the learned potential PET-MAD (109 atoms): 1,064 s on 16 vCPUs (Intel Xeon).", "a search for a step's saddles with the learned potential PET-MAD, 2 runs (109 atoms): 2,302 to 2,792 s each on 16 vCPUs (AMD EPYC, Intel Xeon).", "rev-vdW-DF2 search for a saddle and its ends in our DFT code, with the learned potential PET-MAD choosing the steps, 3 runs (109 atoms): 886 to 9,933 s each on 16 vCPUs (AMD EPYC, Intel Xeon).", "rev-vdW-DF2 relaxation of a slab in our DFT code (96 atoms): 72 s on 16 vCPUs (AMD EPYC).", "rev-vdW-DF2 single point on a slab in our DFT code, with a search for lower electronic states, 2 runs (96 atoms): 88 to 674 s each on 16 vCPUs (AMD EPYC, Intel Xeon).", "r²SCAN+rVV10 single point on a slab in our DFT code, with a search for lower electronic states, 2 runs (96 to 109 atoms): 280 to 372 s each on 16 vCPUs (AMD EPYC).", "optB88-vdW single point on a slab in our DFT code, with a search for lower electronic states, 2 runs (96 to 109 atoms): 112 to 127 s each on 16 vCPUs (AMD EPYC, Intel Xeon).", "RPBE single point on a slab in our DFT code, with a search for lower electronic states, 2 runs (96 to 109 atoms): 103 to 203 s each on 16 vCPUs (Intel Xeon).", "searches for saddles and their ends with a learned potential, and not DFT (109 atoms): 42 s on one shared H100.", "rev-vdW-DF2 single point on a slab in our DFT code, with a search for lower electronic states (109 atoms): 801 s on 32 vCPUs (AMD EPYC).", "rev-vdW-DF2 force constants of an adsorbate by finite differences in our DFT code, 3 runs (109 atoms): 1,401 to 3,384 s each on 16 vCPUs (AMD EPYC, Intel Xeon)."]}